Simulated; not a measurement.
{"material": "amorphous SiO₂/largely crystalline HfO₂ with an oxide layer of Al, at 10.9×10¹⁴ cations/cm²", "family": "thinner and thicker dipole layers between amorphous silica and largely crystalline hafnia", "design": {"dopant": "Al", "codopant": null, "share": 50, "cations": 12}, "added_cations_1e14_per_cm2": {"Al": 10.88}, "method": "Learned potentials made this structure. NEP89 quenched the two films, and PET-MAD relaxed them, and then, with every mass set to 25 u, melted the middle of the stack at 5000 K, held it at 3200 K for 4.5 ps, cooled it to 1400 K in 9 ps and then to 100 K, and relaxed it. r²SCAN at 500 eV (PAW, Γ point, dipole correction) then relaxed it for up to 12 steps, towards 0.12 eV/Å. Atoms tagged 0 stayed where the potentials put them, and those tagged 2 moved as one body. The undoped stacks' and crystalline oxides' values were calculated beforehand in the DFT code, with the same PAW files. A threshold shift is the vacuum step of a blank, which is the same stack with a layer of HfO₂, less this stack's. The blank's layer has as many cations as this one. What HSE06 adds to the blank is taken from a blank with eight. No cell was tested for whether bonds still join the silica to the hafnia.", "check_against_measurements": "At this dose the method failed its check. With La, Al and Y, mean shifts from the blank were 0.37 V off, where predicting no shift gives 0.29, though the three came out in the measured order. From the stack with no layer, which wasn't the check's zero, they were 0.20 V off. The measured values were interpolated or scaled from other doses, and the other elements and quantities are unchecked at this one. Measured with Al alone, in other stacks: +40 mV for each 10¹⁴/cm² (Suarez-Segovia et al., IEEE Electron Device Letters), and +0.12 V for 0.56 nm of its oxide (Zheng et al., IEEE Transactions on Electron Devices, 2022).", "limits": "There is no silicon channel, gate metal or fixed charge, and the layer was put at the interface by hand. The potentials have no explicit long-range electrostatics. PET-MAD's energies favour large dipoles more than r²SCAN's do, so it probably exaggerates differences between layers. The slab's free faces can set its gap. The melt's height is fixed by an assumed volume for each oxide, which the added thickness mostly repeats.", "note": "This is one small glass. Its step scatters from glass to glass by 0.6 to 1.2 V, depending on the layer, so only the mean of many is a prediction. A state's shares are as the DFT code divides it among the atoms, and another division would give other shares.", "zero_of_the_shifts": "The blank only adds HfO₂ to HfO₂, which should shift nothing, yet its vacuum step lies 0.41 ± 0.05 V from that of the stack with no layer, for an unknown cause. So the zero of these shifts is unsure by about that much, and those from the blank were mostly more negative than the measured ones.", "threshold_shift_of_all_cells_V": {"mean": 0.295, "standard_error": 0.088, "cells": 125, "mean_from_the_stack_with_no_layer": 0.718}, "r2SCAN": {"vacuum_step_hafnia_less_silica_eV": -1.479, "slab_gap_eV": 3.85, "highest_filled_state_shares": {"O": 0.94, "Si": 0.0, "Hf": 0.01, "Al": 0.04}, "lowest_empty_state_shares": {"O": 0.38, "Si": 0.0, "Hf": 0.61, "Al": 0.0}, "threshold_shift_V": -0.566, "largest_force_left_eV_per_angstrom": 0.077, "dopants": {"Al": {"effective_coordination_number": 4.06, "oxygen_bond_angstrom": 1.789, "share_of_its_oxygens_on_Si": 0.42, "share_of_its_oxygens_on_Hf": 0.48}}, "Si_O_Si_bridges": 41, "oxygens_on_one_Si": 14, "O_O_bonds": 0}, "structure_from_the_learned_potentials": {"cell_angstrom": [10.5, 10.5, 29.0], "elements": "O O O O Si O O Si O O O Si O O Si O O Si O O O O O O O O O O Si O Si O Si O O Si O Si O O O O Si O Si O O Si O O Si Si Si O O Si O O O O O Si Si O Si Si O Si Si Si O O O O O O O O O O Hf Hf Hf Hf Hf O Hf O O Hf Hf O O O O O O O O Hf O O O Hf Hf O Hf O O Hf Hf O Hf O O Hf O O O O O O Hf O O Hf Hf Hf O O Hf Hf Hf O Hf O O O O O O O O O Al O Al O O O O Al Al O O Al O O Al O O Al O O Al O Al O O Al O Al O Al", "tags": "010000101011000010001100101101100111011101101010101010001111111000110110212121212221211122121222221122121221111222212111122112112111222211111221111111111111111111111111111111", "positions_angstrom": [[1.927, 1.31, 7.426], [6.46, 7.061, 11.661], [3.949, 4.829, 5.655], [0.362, 1.265, 5.305], [1.901, 1.433, 5.793], [4.692, 8.739, 5.171], [8.263, 2.472, 15.514], [2.369, 4.428, 5.785], [6.971, 9.867, 16.085], [0.579, 6.617, 7.229], [8.587, 5.646, 11.75], [5.764, 9.291, 15.116], [9.398, 4.539, 7.006], [5.057, 4.369, 7.856], [8.849, 8.543, 5.851], [2.846, 0.21, 5.279], [0.332, 9.658, 11.863], [0.757, 1.27, 8.543], [10.086, 7.746, 5.13], [2.122, 8.178, 5.65], [9.695, 4.614, 16.672], [8.492, 3.146, 12.636], [7.41, 8.107, 5.218], [7.438, 3.297, 8.231], [5.281, 2.697, 9.774], [5.612, 6.641, 6.465], [4.587, 7.978, 9.398], [2.174, 8.312, 10.46], [5.364, 5.053, 6.425], [0.221, 4.174, 11.394], [4.015, 5.4, 12.694], [6.166, 9.104, 7.289], [8.04, 3.655, 6.754], [4.81, 6.447, 13.64], [10.046, 5.781, 9.078], [9.365, 7.328, 8.791], [9.86, 1.13, 7.738], [0.361, 0.427, 12.863], [6.53, 9.69, 11.418], [0.608, 2.588, 9.458], [2.357, 2.89, 5.232], [0.897, 1.718, 12.038], [7.415, 6.163, 10.735], [6.804, 4.389, 5.944], [1.149, 2.919, 10.967], [1.598, 4.3, 7.241], [1.11, 0.152, 14.236], [5.981, 8.136, 5.981], [5.267, 0.03, 9.331], [1.528, 5.65, 5.03], [5.934, 0.55, 10.724], [9.491, 1.085, 6.151], [6.104, 3.823, 9.0], [8.904, 10.156, 5.699], [3.611, 9.394, 7.477], [0.962, 7.053, 5.712], [3.545, 6.204, 11.318], [10.232, 8.384, 9.625], [7.962, 7.134, 9.573], [1.137, 0.058, 9.531], [6.589, 4.978, 10.034], [5.888, 8.446, 12.203], [3.641, 7.725, 10.739], [8.875, 8.168, 7.425], [4.966, 9.235, 8.368], [0.256, 5.11, 7.744], [4.297, 8.603, 11.947], [9.457, 4.45, 12.339], [3.306, 9.262, 5.878], [0.854, 9.22, 10.381], [7.278, 1.428, 10.851], [8.444, 2.309, 5.931], [2.544, 6.593, 23.908], [2.795, 0.207, 20.224], [2.54, 1.344, 23.91], [7.254, 7.242, 18.017], [6.042, 9.033, 23.966], [0.848, 6.232, 15.269], [4.289, 1.383, 21.956], [5.953, 5.503, 20.339], [9.543, 5.222, 22.436], [4.292, 2.636, 23.54], [0.793, 7.885, 23.538], [9.322, 2.791, 17.377], [7.791, 7.886, 23.538], [0.991, 10.244, 18.591], [0.682, 6.622, 19.917], [7.621, 1.555, 17.689], [7.791, 1.386, 21.955], [0.792, 2.635, 23.539], [1.075, 1.342, 19.81], [2.543, 9.033, 23.97], [2.403, 7.8, 19.791], [0.794, 4.107, 22.15], [0.788, 1.384, 21.954], [2.543, 3.784, 23.968], [9.541, 6.59, 23.908], [7.789, 6.635, 21.953], [10.007, 8.138, 19.802], [2.869, 9.33, 18.487], [6.04, 6.592, 23.908], [9.542, 3.781, 23.961], [9.844, 7.754, 17.048], [2.545, 10.472, 22.441], [9.711, 9.358, 18.367], [6.042, 1.343, 23.91], [6.042, 5.222, 22.437], [5.313, 8.021, 16.047], [9.462, 5.364, 20.256], [7.633, 4.495, 19.81], [4.545, 1.588, 19.656], [7.792, 9.358, 22.15], [6.042, 10.472, 22.44], [9.543, 9.03, 23.961], [6.043, 3.784, 23.965], [7.698, 1.173, 19.735], [4.29, 6.633, 21.951], [7.794, 9.782, 18.756], [9.348, 0.949, 13.342], [8.822, 2.919, 19.396], [4.701, 8.173, 18.989], [4.292, 4.106, 22.151], [4.292, 7.884, 23.538], [7.354, 6.293, 15.228], [2.773, 2.66, 19.698], [7.793, 2.636, 23.539], [6.216, 8.873, 17.951], [2.3, 4.133, 18.328], [4.292, 9.356, 22.151], [2.435, 5.286, 20.294], [8.414, 6.222, 16.78], [4.131, 6.47, 19.874], [9.544, 10.471, 22.438], [0.796, 9.358, 22.152], [2.543, 5.221, 22.438], [7.792, 4.108, 22.149], [5.945, 0.214, 20.299], [6.228, 2.778, 19.874], [2.881, 4.734, 13.675], [9.626, 0.458, 20.171], [4.931, 4.113, 12.289], [9.542, 1.339, 23.911], [0.791, 6.632, 21.954], [1.164, 5.849, 18.086], [5.422, 4.18, 17.458], [10.039, 4.391, 13.885], [3.584, 4.015, 15.092], [4.594, 2.589, 17.589], [6.302, 8.717, 13.744], [4.786, 1.248, 11.886], [4.155, 2.342, 14.881], [0.642, 4.532, 15.377], [0.892, 0.907, 15.792], [2.366, 0.837, 16.692], [5.005, 4.859, 15.851], [7.838, 1.502, 12.474], [2.19, 8.306, 17.013], [9.736, 0.491, 16.612], [7.956, 0.836, 16.08], [0.314, 2.591, 15.401], [6.748, 1.158, 13.785], [5.621, 6.395, 15.142], [0.674, 2.706, 18.308], [4.163, 5.104, 18.352], [4.031, 1.213, 16.441], [2.264, 4.082, 16.279], [4.334, 2.916, 11.195], [2.691, 3.208, 10.896], [7.179, 4.573, 17.804], [9.417, 2.686, 14.226], [4.666, 10.484, 14.996], [5.037, 1.3, 13.734], [4.575, 0.066, 17.908], [1.024, 7.087, 16.697]]}, "structure_after_r2SCAN": {"cell_angstrom": [10.5, 10.5, 29.0], "elements": "O O O O Si O O Si O O O Si O O Si O O Si O O O O O O O O O O Si O Si O Si O O Si O Si O O O O Si O Si O O Si O O Si Si Si O O Si O O O O O Si Si O Si Si O Si Si Si O O O O O O O O O O Hf Hf Hf Hf Hf O Hf O O Hf Hf O O O O O O O O Hf O O O Hf Hf O Hf O O Hf Hf O Hf O O Hf O O O O O O Hf O O Hf Hf Hf O O Hf Hf Hf O Hf O O O O O O O O O Al O Al O O O O Al Al O O Al O O Al O O Al O O Al O Al O O Al O Al O Al", "tags": "010000101011000010001100101101100111011101101010101010001111111000110110212121212221211122121222221122121221111222212111122112112111222211111221111111111111111111111111111111", "positions_angstrom": [[1.927, 1.31, 7.426], [6.465, 7.072, 11.604], [3.949, 4.829, 5.655], [0.362, 1.265, 5.305], [1.901, 1.433, 5.793], [4.692, 8.739, 5.171], [8.346, 2.56, 15.386], [2.369, 4.428, 5.785], [7.047, 9.939, 15.959], [0.579, 6.617, 7.229], [8.617, 5.693, 11.667], [5.831, 9.337, 15.018], [9.398, 4.539, 7.006], [5.057, 4.369, 7.856], [8.849, 8.543, 5.851], [2.846, 0.21, 5.279], [0.36, 9.68, 11.842], [0.757, 1.27, 8.543], [10.086, 7.746, 5.13], [2.122, 8.178, 5.65], [9.783, 4.719, 16.53], [8.588, 3.186, 12.518], [7.41, 8.107, 5.218], [7.438, 3.297, 8.231], [5.308, 2.659, 9.745], [5.612, 6.641, 6.465], [4.601, 7.976, 9.38], [2.168, 8.31, 10.419], [5.364, 5.053, 6.425], [0.307, 4.236, 11.344], [4.018, 5.415, 12.622], [6.166, 9.104, 7.289], [8.04, 3.655, 6.754], [4.796, 6.471, 13.569], [10.054, 5.773, 9.078], [9.357, 7.314, 8.776], [9.86, 1.13, 7.738], [0.423, 0.459, 12.818], [6.533, 9.704, 11.326], [0.616, 2.588, 9.453], [2.357, 2.89, 5.232], [0.975, 1.755, 12.008], [7.402, 6.16, 10.679], [6.804, 4.389, 5.944], [1.2, 2.953, 10.931], [1.598, 4.3, 7.241], [1.183, 0.192, 14.185], [5.981, 8.136, 5.981], [5.251, 0.053, 9.293], [1.528, 5.65, 5.03], [5.959, 0.589, 10.658], [9.491, 1.085, 6.151], [6.106, 3.813, 8.984], [8.904, 10.156, 5.699], [3.611, 9.394, 7.477], [0.962, 7.053, 5.712], [3.545, 6.206, 11.252], [10.187, 8.353, 9.672], [7.918, 7.088, 9.478], [1.11, 0.03, 9.495], [6.568, 4.946, 10.046], [5.899, 8.468, 12.117], [3.635, 7.734, 10.7], [8.875, 8.168, 7.425], [4.966, 9.235, 8.368], [0.256, 5.11, 7.744], [4.3, 8.612, 11.902], [9.517, 4.521, 12.248], [3.306, 9.262, 5.878], [0.839, 9.204, 10.362], [7.331, 1.426, 10.784], [8.444, 2.309, 5.931], [2.601, 6.73, 23.751], [2.859, 0.321, 20.074], [2.597, 1.481, 23.754], [7.378, 7.356, 17.872], [6.099, 9.17, 23.81], [0.977, 6.317, 15.105], [4.346, 1.52, 21.8], [6.015, 5.619, 20.19], [9.6, 5.359, 22.28], [4.349, 2.773, 23.384], [0.85, 8.022, 23.382], [9.374, 2.909, 17.238], [7.848, 8.023, 23.382], [1.04, 10.312, 18.466], [0.737, 6.728, 19.757], [7.661, 1.674, 17.545], [7.848, 1.523, 21.799], [0.849, 2.772, 23.383], [1.126, 1.435, 19.653], [2.6, 9.171, 23.814], [2.462, 7.898, 19.639], [0.851, 4.244, 21.994], [0.845, 1.522, 21.798], [2.6, 3.922, 23.812], [9.598, 6.727, 23.752], [7.846, 6.772, 21.797], [10.056, 8.232, 19.629], [2.934, 9.417, 18.351], [6.097, 6.729, 23.752], [9.599, 3.918, 23.805], [9.935, 7.858, 16.85], [2.602, 10.609, 22.285], [9.771, 9.435, 18.184], [6.099, 1.48, 23.754], [6.099, 5.359, 22.281], [5.386, 8.073, 15.958], [9.535, 5.471, 20.102], [7.694, 4.607, 19.672], [4.602, 1.704, 19.525], [7.849, 9.496, 21.994], [6.099, 10.609, 22.284], [9.6, 9.167, 23.805], [6.1, 3.921, 23.809], [7.762, 1.28, 19.585], [4.347, 6.77, 21.795], [7.872, 9.903, 18.607], [9.411, 0.998, 13.272], [8.879, 3.026, 19.259], [4.776, 8.246, 18.853], [4.349, 4.244, 21.994], [4.349, 8.021, 23.382], [7.408, 6.38, 15.092], [2.829, 2.761, 19.557], [7.85, 2.773, 23.382], [6.294, 8.964, 17.843], [2.357, 4.236, 18.203], [4.349, 9.494, 21.995], [2.491, 5.39, 20.142], [8.496, 6.323, 16.618], [4.198, 6.557, 19.722], [9.601, 10.609, 22.282], [0.853, 9.495, 21.995], [2.6, 5.358, 22.282], [7.849, 4.245, 21.993], [6.002, 0.32, 20.145], [6.284, 2.901, 19.735], [2.887, 4.723, 13.586], [9.686, 0.577, 20.032], [4.957, 4.134, 12.242], [9.6, 1.477, 23.755], [0.848, 6.77, 21.797], [1.241, 5.97, 17.925], [5.506, 4.242, 17.338], [10.074, 4.487, 13.795], [3.658, 4.051, 14.995], [4.677, 2.658, 17.464], [6.346, 8.736, 13.65], [4.821, 1.265, 11.838], [4.22, 2.379, 14.79], [0.745, 4.625, 15.234], [0.965, 1.003, 15.709], [2.432, 0.949, 16.617], [5.083, 4.9, 15.73], [7.907, 1.553, 12.392], [2.271, 8.411, 16.862], [9.796, 0.598, 16.495], [8.011, 0.928, 15.956], [0.406, 2.678, 15.267], [6.811, 1.225, 13.701], [5.67, 6.452, 15.032], [0.721, 2.816, 18.182], [4.24, 5.174, 18.216], [4.102, 1.274, 16.343], [2.339, 4.151, 16.17], [4.366, 2.929, 11.156], [2.738, 3.239, 10.828], [7.255, 4.673, 17.658], [9.507, 2.762, 14.114], [4.727, 10.521, 14.898], [5.101, 1.337, 13.659], [4.652, 0.132, 17.763], [1.116, 7.191, 16.521]]}, "run_times": ["melt and quench of 2 cells with the learned potential PET-MAD, 64 runs (174 atoms): 3,056 to 6,190 s each on 4 vCPUs (AMD EPYC).", "r²SCAN relaxation, 128 runs (174 atoms): 103 to 1,002 s each on 16 vCPUs (AMD EPYC, Intel Xeon).", "HSE06 single point, 4 runs (174 atoms): 357 to 930 s each on 16 vCPUs (AMD EPYC, Intel Xeon)."]}